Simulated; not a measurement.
{"formula": "HgCdS2", "space_group": "P3m1", "property": "band gap", "method": {"name": "HSE06, without phonons or spin–orbit coupling, but for the values that name the coupling", "program": "dft", "known_error": "In our tests on 150 semiconductors to which it gave 1 to 4 eV, HSE06 missed the measured gap by 0.3 eV on average, and was up to about 1 eV too narrow in ionic ones."}, "notes": ["The change that spin–orbit coupling makes to the gap is from HSE06 made self-consistent with it."], "structure": {"cell": {"a": 4.159, "c": 6.765}, "sites": [["Hg", "1a", 0, 0, 0], ["Cd", "1b", "1/3", "2/3", 0.497], ["S", "1a", 0, 0, 0.378], ["S", "1b", "1/3", "2/3", 0.8727]], "relaxed_in": "r²SCAN+rVV10", "starting_structure": "a calculated one, made by putting other elements into a structure from the Materials Project or the Crystallography Open Database and relaxing it with the learned potential PET-OMat"}, "values": {"band_gap_eV": 1.18, "gap_type": "direct", "valence_top_at": "Γ", "conduction_bottom_at": "Γ", "least_direct_gap_eV": 1.18, "band_gap_with_spin_orbit_eV": 1.16, "least_direct_gap_with_spin_orbit_eV": 1.16}, "ground_state": {"method": "r²SCAN+rVV10", "program": "dft", "energy_above_hull_meV_per_atom": 25, "band_gap_eV": 0.55, "band_gap_with_spin_orbit_eV": 0.52, "magnetic_order": "none"}, "run_times": {"this_property": ["HSE06 single point, 2 runs (4 atoms): 5 s (48 k-points) and 9 s (196 k-points) on 16 vCPUs (AMD EPYC).", "HSE06+SOC single point (4 atoms, 48 k-points): 24 s on 16 vCPUs (AMD EPYC).", "Together these used 10 vCPU-minutes."]}}